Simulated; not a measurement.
{"step": "C2H4* → CH2CH* + H*", "face": "Al₃Sc(111)", "about": "Part of a network of reactions for the thermal atomic layer deposition of Al3Sc on itself. The slab was cut from the crystal at rev-vdW-DF2's lattice (a = 4.094 Å), and is 7.3 Å thick, with its lowest 50% of atoms held and Al and Sc outermost. In rev-vdW-DF2 it had the lowest surface energy of 9 endings of 5 low-index faces that aren't polar, each in its smallest cell, at chemical potentials midway between those of the film's equilibria with its two neighbouring solids. In rev-vdW-DF2's tests of this slab with Cl, CO and an adatom, a finer k-mesh than the energies' moved an energy of adsorption by up to 0.03 eV (2.3%), a wider cell (where the site was the same) by 0.04 eV (2.8%), and more held layers by 0.11 eV (7.6%), where the percentages are of those energies' mean size.", "method": "Plane-wave PAW DFT in our DFT code. rev-vdW-DF2 made the structures and vibrations, from starts that learned potentials proposed, and r²SCAN+rVV10, optB88-vdW and RPBE are single points on those structures. optB88-vdW is close kin to rev-vdW-DF2, so their agreement shows little, and RPBE has no dispersion, so it binds large fragments too weakly. A star marks what is adsorbed. Each fragment is alone in its cell on a clean face, where a film that grows is crowded and rough. Energies are electronic, with no zero-point energy unless they say so. The slab is Al48Sc16, with its lowest 32 atoms held, in a cell of 1.16 nm² by 25 Å, with a dipole correction. Its k-mesh is 2×2 shifted for structures and 3×3 shifted for energies, which are extrapolated from a Gaussian smearing of 0.2 eV. Each energy had a search for lower electronic states. rev-vdW-DF2's also tested for a magnet, and the other methods have spin only where it found one. Wavenumbers are with the slab held still, so by the reduced mass the stretch of a bond to one of its atoms is too low, by up to about half where that atom is much the lighter. Reactants and products are each at their lowest found, and apart, from runs that aren't among those timed here. Free molecules and solids were relaxed in rev-vdW-DF2 too, in cells and meshes of their own, and each method has one cutoff for them and the slab. Atoms count as bonded within 1.22 times the sum of their covalent radii plus 0.1 Å, and hollows of different stacking aren't told apart.", "search": "The learned potential PET-MAD began 18 scans and 40 guesses with the bonds half made, and refined the lowest, which it also tried at 24 other places. Another learned potential climbed from 32 copies of the lowest tops. DFT tried 3 of the lowest paths, and a lower one may exist. Moves between sites and conformers are taken to be faster than the step. One calculator jumped between all these structures, which is the likely cause of any warning on its trajectory's energy.", "known_errors": ["Against 15 barriers of small molecules on Ru, Rh, Ir and NiAl, derived from measurements (three are those of functionals that match molecular beams, one of them RPBE), the mean absolute error was 0.41 eV (46% of the mean size) in rev-vdW-DF2, 0.50 (55%) in r²SCAN+rVV10, 0.35 (39%) in optB88-vdW and 0.16 (18%) in RPBE. On average rev-vdW-DF2 put the 7 from the gas 0.56 eV (77%) too low, the 5 splittings on the surface 0.29 eV (31%) too low and the 3 recombinations 0.28 eV (22%) too high. In rev-vdW-DF2, 29 differences between them of over 0.2 eV (0.87 on average) were 58% off, and 86% had the right sign. So rev-vdW-DF2 missed our pass mark (0.2 eV and 25%, with differences under 50% off and 85% right in sign). RPBE met it. Trends between faces are barely tested. No measured case had a halogen, a precursor or a large ligand, or was on Mo or a silicide.", "A random 162 steps were searched again on PET-MAD alone, about three times as hard and from another seed. In rev-vdW-DF2 its top was over 0.1 eV lower (about 14% of a typical barrier) in 24, and that much higher in 11. Only 10 of the lower ones were converged saddles that lead to the products, and those were at most 0.5 eV lower.", "As a test of the program alone, VASP made r²SCAN+rVV10 single points on the same structures for 1099 steps of smaller fragments without spin. Its barriers differed from our DFT code's by a mean 0.004 eV (0.6% of their mean size), and by at most 0.03."], "outcome": "The top is a saddle that was converged on DFT's forces, with a negative curvature along its mode. DFT relaxations from its two sides gave the structures before and after it. Those could stop at 0.05 eV/Å, so either may be a shelf and no true minimum.", "top_above_the_reactants_eV": {"rev-vdW-DF2": 1.01, "r²SCAN+rVV10": 1.09, "optB88-vdW": 1.03, "RPBE": 1.09, "range": "0.08 eV, 8% of their mean size (0.08 eV without RPBE)"}, "top_above_the_free_molecule_eV": {"rev-vdW-DF2": 0.02, "r²SCAN+rVV10": -0.05, "optB88-vdW": 0.06, "RPBE": 0.83, "range": "0.88 eV, 367% of their mean size (0.11 eV without RPBE)", "signs": "differ"}, "reaction_energy_eV": {"rev-vdW-DF2": 0.2, "r²SCAN+rVV10": 0.21, "optB88-vdW": 0.18, "RPBE": 0.33, "range": "0.15 eV, 65% of their mean size (0.03 eV without RPBE)", "signs": "agree"}, "rates": {"about": "By transition-state theory, at kT/h over the highest in free energy of the top and the two sides, with no tunnelling, diffusion or count of equivalent paths. Where two fragments meet, a constant is per site, and is to be multiplied by both coverages. The adsorbate's atoms vibrate harmonically on a rigid slab, with imaginary modes and those under 50 cm⁻¹ raised to that, which understates the entropy of what is loosely bound.", "°C": [200, 300, 400], "forward": {"rev-vdW-DF2_zero_point_change_to_the_top_eV": -0.16, "rev-vdW-DF2_prefactor_over_the_top_at_300_°C_per_s": "6.0e+12", "log10_rate_constant_per_s": {"rev-vdW-DF2": [3.7, 5.3, 6.5], "r²SCAN+rVV10": [2.8, 4.6, 5.9], "optB88-vdW": [3.5, 5.2, 6.4], "RPBE": [2.9, 4.6, 5.9], "range": [0.9, 0.7, 0.6], "range_without_RPBE": [0.9, 0.7, 0.6]}}, "backward": {"rev-vdW-DF2_zero_point_change_to_the_top_eV": 0.0, "rev-vdW-DF2_prefactor_over_the_top_at_300_°C_per_s": "9.1e+12", "log10_rate_constant_per_s": {"rev-vdW-DF2": [4.3, 5.8, 6.9], "r²SCAN+rVV10": [3.6, 5.2, 6.4], "optB88-vdW": [3.9, 5.5, 6.6], "RPBE": [4.8, 6.3, 7.3], "range": [1.2, 1.1, 0.9], "range_without_RPBE": [0.7, 0.6, 0.5]}}, "from_the_gas": {"about": "Of an ideal gas that is trapped at every collision, and then either leaves or takes this step, on 15 sites a nm².", "collisions_per_site_and_s_at_10_Pa": [15000.0, 14000.0, 13000.0], "log10_chance_per_collision": {"rev-vdW-DF2": [-2.8, -3.0, -3.0], "r²SCAN+rVV10": [-2.0, -2.3, -2.5], "optB88-vdW": [-3.3, -3.3, -3.3], "RPBE": [-11.4, -10.1, -9.1], "range": [9.4, 7.8, 6.6], "range_without_RPBE": [1.3, 1.0, 0.8]}}}, "in_rev-vdW-DF2": {"apart": {"C2H4*": "C to 1 Al and 1 Sc (×2); H to 1 Sc", "CH2CH*": "C to 2 Al and 1 Sc; C to 1 Al and 1 Sc", "H*": "H to 2 Al and 1 Sc"}, "along_the_path": {"before": {"eV_against_the_top_on_the_structures_mesh": -0.92, "parting_C1–H3_Å": 1.12, "bonded": "C to 1 Al and 1 Sc (×2); H to 1 Sc"}, "top": {"eV_against_the_top_on_the_structures_mesh": 0.0, "parting_C1–H3_Å": 1.74, "bonded": "C to 1 Al and 1 Sc (×2); H to 1 Al and 1 Sc"}, "after": {"eV_against_the_top_on_the_structures_mesh": -0.43, "parting_C1–H3_Å": 2.74, "bonded": "C to 1 Al and 1 Sc (×2); H to 2 Al and 1 Sc; H to 1 Al"}}, "at_the_top": {"bonds_to_the_slab_Å": {"C1–Al(s)": [2.02], "C1–Sc(s)": [2.37], "H3–Al(s)": [1.86], "H3–Sc(s)": [1.93], "C4–Al(s)": [2.21], "C4–Sc(s)": [2.44]}, "own_bonds_Å": {"C1–H2": 1.1, "C1–C4": 1.45, "C4–H5": 1.13, "C4–H6": 1.1}, "bader_charge_e": -1.89, "bader_charges_e": {"C1": -0.79, "H2": 0.04, "H3": -0.53, "C4": -0.6, "H5": -0.03, "H6": 0.02}, "work_function_eV": {"clean": 4.43, "with_it": 4.2}, "d_band_centre_of_the_bonded_atoms_when_clean_eV": 1.95, "largest_move_of_a_slab_atom_Å": 0.17, "wavenumbers_cm-1": "898i 203 224 259 353 483 577 720 908 921 1000 1092 1130 1319 1364 2645 2952 3004", "structure_Å": "C1 0.00 0.00 1.56; H2 0.48 0.44 2.44; H3 1.66 -0.20 1.08; C4 -0.81 -1.20 1.69; H5 -1.90 -0.94 1.80; H6 -0.58 -1.93 2.49; Sc(s) 0.82 -1.47 -0.11; Al(s) -0.60 1.16 0.01; Al(s) 2.42 1.02 -0.11; Al(s) -2.01 -1.68 -0.09"}}, "notes": ["No barrier was sought between the gas and its adsorbed state."], "run_times": ["a search for a fragment's poses with the learned potential PET-MAD (70 atoms): 94 s on 16 vCPUs (AMD EPYC).", "a search for a step's saddles with the learned potential PET-MAD (70 atoms): 633 s on 16 vCPUs (AMD EPYC).", "rev-vdW-DF2 search for a saddle and its ends in our DFT code, with the learned potential PET-MAD choosing the steps (70 atoms): 397 s on 16 vCPUs (AMD EPYC).", "rev-vdW-DF2 relaxation of a slab in our DFT code (64 atoms): 17 s on 16 vCPUs (AMD EPYC).", "rev-vdW-DF2 single point on a slab in our DFT code, with a search for lower electronic states, 3 runs (64 to 70 atoms): 14 to 124 s each on 16 vCPUs (AMD EPYC).", "r²SCAN+rVV10 single point on a slab in our DFT code, with a search for lower electronic states, 2 runs (64 to 70 atoms): 59 to 81 s each on 16 vCPUs (AMD EPYC).", "optB88-vdW single point on a slab in our DFT code, with a search for lower electronic states, 2 runs (64 to 70 atoms): 23 to 25 s each on 16 vCPUs (AMD EPYC).", "RPBE single point on a slab in our DFT code, with a search for lower electronic states, 2 runs (64 to 70 atoms): 12 to 20 s each on 16 vCPUs (AMD EPYC).", "searches for saddles and their ends with a learned potential, and not DFT (70 atoms): 25 s on one shared H100.", "rev-vdW-DF2 force constants of an adsorbate by finite differences in our DFT code (70 atoms): 270 s on 16 vCPUs (AMD EPYC)."]}